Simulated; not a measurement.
{"formula": "SnSbTeSe2", "space_group": "P2_1/m", "property": "Mössbauer parameters", "of": {"nucleus": "121Sb"}, "method": {"name": "r²SCAN+rVV10", "program": "dft", "known_error": "In our tests its isomer shifts missed 16 measured ones by 0.5 mm/s on average, and its quadrupole couplings missed 83 measured ones of various elements, three of them Sb's, by 10% in the median."}, "notes": ["The parameters are for atoms at rest. Velocities are for the γ ray of 37.13 keV. The coupling is eQVzz, for the ground level's tabulated quadrupole moment Q of −543 mb (Stone, IAEA, INDC(NDS)-0833, 2021).", "The isomer shift is against InSb, from the density at the nucleus by a straight line that is fitted to the measured shifts of 16 sites. In our tests that line put InSb itself at +0.47 mm/s, and not at zero. How well it ranks similar crystals hasn't been tested.", "Spin–orbit coupling is left out, which can move the gradients at and beside Sn, Sb and Te. In our tests it moved some heavy elements' by next to nothing, and Bi's in Bi₂Se₃ by over half."], "values": {"sites": {"Sb": {"isomer_shift_mm_per_s": -5.98, "quadrupole_coupling_mm_per_s": -0.93, "Vzz_1e21_V_per_m2": 2.13, "asymmetry": 0.16, "Vzz_axis": "at 89° to its shortest bond (to Se)"}}}, "structure": {"cell": {"a": 7.103, "b": 3.989, "c": 11.396, "beta": 107.88}, "sites": [["Sn", "2e", 0.1341, 0.25, 0.1413], ["Sb", "2e", 0.2548, 0.25, 0.4929], ["Te", "2e", 0.0113, 0.25, 0.6845], ["Se", "2e", 0.506, 0.25, 0.352], ["Se", "2e", 0.7508, 0.25, 0.9853]], "relaxed_in": "r²SCAN+rVV10", "starting_structure": "a calculated one from the Alexandria database"}, "ground_state": {"method": "r²SCAN+rVV10", "program": "dft", "energy_above_hull_meV_per_atom": 74, "magnetic_order": "none"}, "notes_on_the_results": {"notes": ["By Löwdin's projections, Sb's valence shell holds 1.89 s and 2.62 p electrons, of which the p orbital along the axis of Vzz holds 0.86 electrons, and the two across it 0.88 each on average. These counts move charge from anions to cations, so they compare only between sites with like neighbours, and to about 0.03 electron. In our tests an imbalance of under 0.2 electron followed the gradient poorly. In a few test crystals an s electron was worth about −19 mm/s of shift, and a p electron +1."]}, "run_times": {"this_property": ["r²SCAN+rVV10 single point with electric field gradients, 2 runs (10 atoms): 23 s (594 k-points) and 57 s (1,320 k-points) on 16 vCPUs (AMD EPYC).", "r²SCAN+rVV10 single point (10 atoms, 336 k-points): 23 s on 16 vCPUs (AMD EPYC).", "Together these used 27 vCPU-minutes."]}}